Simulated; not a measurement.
{"formula": "Cd4Te3Se", "space_group": "P-43m", "property": "surface energy and band edges", "of": {"face": "(1 0 0)", "terminations": ["half a plane of Cd, with TeSe at 1.54 Å beneath it as cut", "half a plane of Cd, with 2 Te at 1.66 Å beneath it as cut"]}, "method": {"name": "r²SCAN+rVV10 on a slab, with HSE06 for the band edges that are marked so", "program": "dft", "known_error": "In our tests on ten faces, ionisation energies were on average 0.4 eV off in HSE06 and 0.8 in r²SCAN, and up to 1.1 and 1.7 too low (MgO), and seven faces' affinities 0.3 and 0.4 eV off on average, and up to 0.9 and 1.2; the surface energy is untested."}, "notes": ["The cut leaves half of one plane on each side, and a face that ends in a whole plane can have very different values.", "The cut breaks 7.3 Cd–Te (2.81 Å) and 2.4 Cd–Se (2.68 Å) bonds per nm², for the two new faces together.", "The slab's two sides differ, so its energy and stress are their means, and any pair of numbers is in the order of the terminations.", "The slab is bare and stoichiometric. A learned potential (PET-OMat) chose its cut and starting positions, from which r²SCAN+rVV10 relaxed it, with its middle held. A reconstruction may have been missed.", "The remaining notes are on the crystal's structure and ground state.", "Without spin–orbit coupling, a narrow gap in r²SCAN+rVV10 of a compound of Sb, Te, Hg or Tl can be too wide as well as too narrow.", "With spin–orbit coupling a gap in r²SCAN+rVV10 is usually too narrow, so it needn't be nearer the real one than the gap without."], "caution": "Some of these results are doubtful; see the notes after them.", "values": {"mean_surface_energy_J_per_m2": 0.46, "ionisation_energy_eV": [5.4, 5.35], "electron_affinity_eV": [4.38, 4.33], "ionisation_energy_hse06_eV": [5.61, 5.57], "electron_affinity_hse06_eV": [4.17, 4.13], "mean_tensile_surface_stress_averaged_over_directions_N_per_m": 0.1, "outer_atoms_move_out_from_slab_middle_A": [{"Cd": -1.41}, {"Cd": -1.52}]}, "structure": {"cell": {"a": 6.414}, "sites": [["Cd", "4e", 0.2409, 0.2409, 0.2409], ["Te", "3c", 0, 0.5, 0.5], ["Se", "1a", 0, 0, 0]], "relaxed_in": "r²SCAN+rVV10", "starting_structure": "an ordered model of a disordered alloy, made by putting other elements into a structure from the Materials Project or the Crystallography Open Database and relaxing it with the learned potential PET-OMat", "slab": {"atoms": 24, "thickness_A": 19.2, "surface_cell": {"a": 6.41, "b": 6.41, "gamma": 90.0}}}, "ground_state": {"method": "r²SCAN+rVV10", "program": "dft", "energy_above_hull_meV_per_atom": 11, "magnetic_order": "none"}, "notes_on_the_results": {"notes": ["Relaxing moves Cd atoms by up to 1.5 Å, so the values are of a face that has rearranged, and may no longer end as it was cut.", "The values leave out spin–orbit coupling, which takes the crystal's gap from 1.02 to 0.79 eV, and can move both band edges."]}, "run_times": {"this_property": ["The learned potential PET-OMat, first guess at the structure, which DFT may not use (8 atoms): 13 s on 4 vCPUs (Intel Xeon).", "The learned potential PET-OMat, screening and relaxations of candidate slabs, 3 runs (at most 128 atoms): from 31 s (1 face) to 3.5 min (9 faces) on 16 vCPUs (AMD EPYC), summing to 4.9 min.", "r²SCAN+rVV10 single point, 12 runs: from 7 s (8 atoms, 4×4×4 k-mesh) to 2.6 min (40 atoms, 12 k-points, cell with vacuum) on 4 vCPUs, summing to 13 min.", "r²SCAN+rVV10 single point, 6 runs (cell with vacuum): from 27 s (24 atoms, 16 k-points) to 3.7 min (48 atoms, 36 k-points) on 16 vCPUs, summing to 11 min.", "r²SCAN+rVV10 relaxation in a fixed cell, 5 runs (cell with vacuum): from 26 s (24 atoms, 6 k-points, 4 steps) to 4.2 min (96 atoms, 4 k-points, 6 steps) on 16 vCPUs, summing to 6.2 min.", "r²SCAN+rVV10 relaxation in a fixed cell (64 atoms, 4 k-points, cell with vacuum, 11 steps): 11 s on one H100 GPU.", "r²SCAN+rVV10 single point with band energies, 3 runs (cell with vacuum): from 47 s (24 atoms, 16 k-points, bands at 13 k-points) to 9.1 min (96 atoms, 6 k-points, bands at 12 k-points) on 16 vCPUs (AMD EPYC), summing to 11 min.", "r²SCAN+rVV10 single point with band energies, 2 runs (8 atoms, bands at 1 k-point): 8 s (54 k-points) and 16 s (32 k-points) on 4 vCPUs.", "HSE06 single point (8 atoms, 54 k-points): 16 s on 16 vCPUs (AMD EPYC).", "HSE06 single point, 2 runs (4 k-points, cell with vacuum): 3.1 min (16 atoms) and 10 min (24 atoms) on 16 vCPUs (AMD EPYC).", "HSE06 single point, out of memory (64 atoms, 4 k-points, cell with vacuum): 50 s on 16 vCPUs (AMD EPYC).", "Together these used 14 vCPU-hours and 11 s of an H100.", "These runs were for 4 cuts of its faces together."]}}